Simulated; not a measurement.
{"formula": "KZn(CO3)F", "space_group": "P-6c2", "property": "second-order optical susceptibility", "method": {"name": "r²SCAN perturbation theory to third order, for the electrons at low frequency with the ions held", "program": "The DFT code, with our own scripts for the figures over directions", "known_error": "In our tests on 17 crystals with gaps over 1.5 eV in r²SCAN, a main entry was typically 15% from the one measured with infrared light and at worst 3 times it, in NaNO₂, and small entries were far rougher."}, "notes": ["The response has local fields but no excitons, and keeps r²SCAN's own gap, which is about 4.9 eV on its k-mesh, though a mesh can miss the band edges.", "d is half of χ⁽²⁾, in Voigt's notation with x along a and z along c. Symmetry, and Kleinman's at low frequency, gives the entries that aren't listed, and all change sign in the inverted crystal.", "A powder's d is Kurtz and Perry's root mean square over orientations, which ignores phase matching. The largest d is a size, without its sign.", "Miller's ratio is the powder's d over the cube of the mean linear susceptibility.", "A direction in square brackets is a lattice vector's.", "r²SCAN can make the gap of an oxide of Zn far too narrow and the electrons' response too large, as in our tests it made ZnO's d₃₃ three times what Zu et al. (arXiv:2304.14532) measured.", "The remaining notes are on the crystal's structure and ground state.", "The gap in r²SCAN is typically 20 to 30% too narrow, by our tests."], "values": {"powder_d_pm_per_V": 0.69, "largest_d_with_pump_and_harmonic_polarised_alike_pm_per_V": 0.99, "light_polarised_for_that_d": "along [1 −1 0]", "d_pm_per_V": {"d22": 0.99}, "refractive_indices_for_light_polarised": {"across c": 1.613, "along c": 1.487}, "miller_ratio_pm_per_V": 0.215}, "structure": {"cell": {"a": 5.003, "c": 8.368}, "sites": [["K", "2a", 0, 0, 0], ["Zn", "2d", "1/3", "2/3", 0.25], ["C", "2f", "2/3", "1/3", 0.25], ["O", "6k", 0.3971, 0.0918, 0.25], ["F", "2c", "1/3", "2/3", 0]], "relaxed_in": "r²SCAN", "starting_structure": "a measured one from the Crystallography Open Database"}, "ground_state": {"method": "r²SCAN", "program": "dft", "energy_above_hull_meV_per_atom": 0, "magnetic_order": "none"}, "run_times": {"this_property": ["r²SCAN DFPT Raman tensors and χ⁽²⁾ with their ground state (14 atoms, 18 k-points, 75-point k-mesh for the density and further k-points of its own for the field's response): 22 s on 16 vCPUs (AMD EPYC)."]}}